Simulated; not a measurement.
{"series": "Loss of NMe2 from MCp(NMe2)3 as a radical, in the gas", "what_changes": "the central atom, M", "about": "These values are gathered from the members' own records, and the series may have further members that aren't given here. A pair of members is compared in the methods that have both. The methods disagree on it if two put it in opposite orders, each by more than any stated margin, and it's otherwise too close to tell if one is within that margin. Signs are counted likewise. A percentage is null where the mean size is within the margin. Agreement between methods doesn't show that they're right.", "quantities": [{"quantity": "the reaction's enthalpy at 298 K, in kJ/mol", "methods_and_checks": [{"for": ["TiCp(NMe2)3", "ZrCp(NMe2)3", "HfCp(NMe2)3"], "about": "Single points, in Gaussian bases, on PBE0-D3(BJ) structures, with shared vibrational and spin–orbit terms. CCSD(T) is in a triple-zeta basis, with MP2's correction to quadruple zeta. A member may never have been made. The check that follows covers only the members that are marked as within it. On 30 measured transition metals' bond enthalpies (nearly all to F, Cl or methyl, and none of them to Zr or Hf), ωB97M-V is off by a mean of 18 kJ/mol (4.8%), and passes the marks that were set beforehand."}, {"for": ["SiCp(NMe2)3"], "about": "Single points, in Gaussian bases, on PBE0-D3(BJ) structures, with shared vibrational and spin–orbit terms. CCSD(T) is in a triple-zeta basis, with MP2's correction to quadruple zeta. A member may never have been made. The check that follows covers only the members that are marked as within it. On 36 measured main-group bond enthalpies (nearly all to H, halogens or alkyls, and none of them to Ga or In), ωB97M-V is off by a mean of 10 kJ/mol (3.1%), and passes the marks that were set beforehand."}], "members": [{"member": "TiCp(NMe2)3", "note": "ωB97M-V's reaction energy is 43 kJ/mol below CCSD(T)'s 310 (both electronic), so the main value is unsure.", "ωB97M-V": 254.2, "PBE0-D3(BJ)": 256.2, "r²SCAN-D4": 270.5, "ωB97M(2)": 290.6, "CCSD(T)": 296.8}, {"member": "ZrCp(NMe2)3", "ωB97M-V": 346.3, "PBE0-D3(BJ)": 333.1, "r²SCAN-D4": 325.3, "ωB97M(2)": 354.0}, {"member": "HfCp(NMe2)3", "ωB97M-V": 376.3, "PBE0-D3(BJ)": 357.4, "r²SCAN-D4": 348.9, "ωB97M(2)": 383.1, "CCSD(T)": 381.8}, {"member": "SiCp(NMe2)3", "ωB97M-V": 411.5, "PBE0-D3(BJ)": 379.4, "r²SCAN-D4": 361.1, "ωB97M(2)": 410.0, "CCSD(T)": 406.1}], "agreement": {"margin": 4.0, "all methods": {"on_each_member's_sign": {"agree": 4, "disagree": 0}, "on_each_pair's_order": {"agree": 6, "disagree": 0}}, "PBE0-D3(BJ) against ωB97M-V": {"on_each_member's_sign": {"agree": 4, "disagree": 0}, "on_each_pair's_order": {"agree": 6, "disagree": 0}, "mean_difference": -15.6, "mean_absolute_difference_as_percent_of_the_mean_size": 4.8, "mean_absolute_difference_in_changes_between_members_as_percent_of_their_mean_size": 21.5}, "r²SCAN-D4 against ωB97M-V": {"on_each_member's_sign": {"agree": 4, "disagree": 0}, "on_each_pair's_order": {"agree": 6, "disagree": 0}, "mean_difference": -20.6, "mean_absolute_difference_as_percent_of_the_mean_size": 8.3, "mean_absolute_difference_in_changes_between_members_as_percent_of_their_mean_size": 41.1}, "ωB97M(2) against ωB97M-V": {"on_each_member's_sign": {"agree": 4, "disagree": 0}, "on_each_pair's_order": {"agree": 6, "disagree": 0}, "mean_difference": 12.4, "mean_absolute_difference_as_percent_of_the_mean_size": 3.8, "mean_absolute_difference_in_changes_between_members_as_percent_of_their_mean_size": 22.8}, "CCSD(T) against ωB97M-V": {"on_each_member's_sign": {"agree": 3, "disagree": 0}, "on_each_pair's_order": {"agree": 3, "disagree": 0}, "mean_difference": 14.2, "mean_absolute_difference_as_percent_of_the_mean_size": 5.1, "mean_absolute_difference_in_changes_between_members_as_percent_of_their_mean_size": 30.5}}}, {"quantity": "the length of the bond that breaks, in Å", "methods_and_checks": ["Relaxed in PBE0-D3(BJ), in the DFT code. On 33 measured gas-phase bond lengths, PBE0-D3(BJ) is off by a mean of 0.009 Å (0.5%), and passes the marks that were set beforehand."], "members": [{"member": "TiCp(NMe2)3", "PBE0-D3(BJ)": 1.922}, {"member": "ZrCp(NMe2)3", "PBE0-D3(BJ)": 2.066}, {"member": "HfCp(NMe2)3", "PBE0-D3(BJ)": 2.047}, {"member": "SiCp(NMe2)3", "PBE0-D3(BJ)": 1.726}]}]}